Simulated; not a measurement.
{"fragment": "CH3CH", "formula": "C2H4", "face": "MnP-type RhSi(011)", "about": "Part of a network of reactions for the thermal atomic layer deposition of RhSi on itself. The slab was cut from the crystal at rev-vdW-DF2's lattice (a = 5.570, b = 3.107, c = 6.393 Å), and is 7.0 Å thick, with its lowest 50% of atoms held and Si outermost. In rev-vdW-DF2 it had the lowest surface energy of 38 endings of 9 low-index faces that aren't polar, each in its smallest cell, at chemical potentials midway between those of the film's equilibria with its two neighbouring solids. In rev-vdW-DF2's tests of this slab with Cl, CO and an adatom, a finer k-mesh than the energies' moved an energy of adsorption by up to 0.02 eV (1.2%), and more held layers by 0.05 eV (3.8%), where the percentages are of those energies' mean size. The film is taken to be this form of the crystal, though it may grow in another, or be amorphous.", "method": "Plane-wave PAW DFT. rev-vdW-DF2 made the structures and vibrations, from starts that learned potentials proposed, and r²SCAN+rVV10, optB88-vdW and RPBE are single points on those structures. optB88-vdW is close kin to rev-vdW-DF2, so their agreement shows little, and RPBE has no dispersion, so it binds large fragments too weakly. A star marks what is adsorbed. Each fragment is alone in its cell on a clean face, where a film that grows is crowded and rough. Energies are electronic, with no zero-point energy unless they say so. The slab is Rh48Si48, with its lowest 48 atoms held, in a cell of 1.58 nm² by 22.5 Å, with a dipole correction. Its k-mesh is 2×2 shifted for structures and 2×2 shifted for energies, which are extrapolated from a Gaussian smearing of 0.2 eV. Each energy had a search for lower electronic states. rev-vdW-DF2's also tested for a magnet, and the other methods have spin only where it found one. Free molecules and solids were relaxed in rev-vdW-DF2 too, in cells and meshes of their own, and each method has one cutoff for them and the slab. Atoms count as bonded within 1.22 times the sum of their covalent radii plus 0.1 Å, and hollows of different stacking aren't told apart. Wavenumbers are with the slab held still, so by the reduced mass the stretch of a bond to one of its atoms is too low, by up to about half where that atom is much the lighter.", "search": "The learned potential PET-MAD relaxed 40 starts, which were made by docking it at random sites. It then tried 16 changes to the lowest. Another learned potential relaxed 96 more starts. DFT relaxed 3 of the proposed structures.", "known_errors": ["Against 9 binding energies of H, O and small molecules on Ru, Rh and Ir, derived from measurements, the mean absolute error was 0.33 eV (29% of the mean size) in rev-vdW-DF2, 0.49 (43%) in r²SCAN+rVV10, 0.33 (29%) in optB88-vdW and 0.29 (25%) in RPBE. In rev-vdW-DF2, all of them were too strong. RPBE's error is mostly that of NH₃ and two alkanes, which it binds too weakly or not at all. In rev-vdW-DF2, 7 differences between them of over 0.2 eV (0.61 on average) were 25% off, and 100% had the right sign. So rev-vdW-DF2 missed our pass mark (0.2 eV and 25%, with differences under 50% off and 85% right in sign). Trends between faces are barely tested. No measured case had a halogen, a precursor or a large ligand, or was on Mo or a compound.", "A random 75 early fragments were searched again, about three times as hard and from another seed. In rev-vdW-DF2 that found a state over 0.1 eV lower (3% of a mean formation energy) in 6 of them, by at most 0.8 eV. The larger ones among them had had about 50 to 65 starts on PET-MAD, where later ones have 112."], "formation_energy_eV": {"reaction": "2 CH4(g) → CH3CH* + 2 H2(g)", "rev-vdW-DF2": 1.43, "r²SCAN+rVV10": 1.55, "optB88-vdW": 1.43, "RPBE": 2.11, "range": "0.68 eV, 42% of their mean size (0.12 eV without RPBE)", "signs": "agree"}, "in_rev-vdW-DF2": {"bonded": "C to 1 Rh and 1 Si", "bonds_to_the_slab_Å": {"C1–Si(s)": [1.84], "C1–Rh(s)": [2.23]}, "own_bonds_Å": {"C1–H2": 1.1, "C1–C3": 1.5, "C3–H4": 1.1, "C3–H5": 1.1, "C3–H6": 1.11}, "bader_charge_e": -0.74, "bader_charges_e": {"C1": -0.83, "H2": 0.03, "C3": 0.03, "H4": 0.01, "H5": -0.01, "H6": 0.01}, "work_function_eV": {"clean": 4.84, "with_it": 4.67}, "d_band_centre_of_the_bonded_atoms_when_clean_eV": -2.07, "largest_move_of_a_slab_atom_Å": 0.21, "wavenumbers_cm-1": "99 141 247 293 356 542 796 939 981 1069 1240 1341 1410 1428 2897 2951 2968 2986", "poses_and_their_eV_above_it_on_the_structures_mesh": [["C to 1 Rh and 1 Si", 0.0], ["C to 1 Rh and 1 Si", 0.04], ["C to 1 Rh and 1 Si", 0.05]], "structure_Å": "C1 0.00 0.00 1.37; H2 1.08 -0.15 1.52; C3 -0.81 -0.49 2.54; H4 -0.74 -1.58 2.66; H5 -1.88 -0.23 2.45; H6 -0.43 -0.04 3.47; Rh(s) -0.54 -1.02 -0.53; Si(s) -0.36 1.38 0.21"}, "run_times": ["a search for a fragment's poses with the learned potential PET-MAD (102 atoms): 133 s on 16 vCPUs (Intel Xeon).", "relaxations with a learned potential, and not DFT (102 atoms): 13 s on one shared H100.", "rev-vdW-DF2 relaxation of a slab, 4 runs (96 to 102 atoms): 34 to 166 s each on 16 vCPUs (AMD EPYC).", "rev-vdW-DF2 single point on a slab, with a search for lower electronic states, 3 runs (96 to 102 atoms): 20 to 293 s each on 16 vCPUs (AMD EPYC).", "r²SCAN+rVV10 single point on a slab, with a search for lower electronic states, 2 runs (96 to 102 atoms): 98 to 158 s each on 16 vCPUs (AMD EPYC).", "optB88-vdW single point on a slab, with a search for lower electronic states, 2 runs (96 to 102 atoms): 34 to 45 s each on 16 vCPUs (AMD EPYC).", "RPBE single point on a slab, with a search for lower electronic states, 2 runs (96 to 102 atoms): 19 to 35 s each on 16 vCPUs (AMD EPYC).", "rev-vdW-DF2 force constants of an adsorbate by finite differences in the DFT code (102 atoms): 1,224 s on 16 vCPUs (AMD EPYC)."]}